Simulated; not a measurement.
{"formula": "NiIr4", "space_group": "I4/m", "property": "magnetic ground state among collinear orders", "method": {"name": "r²SCAN", "program": "dft", "known_error": "On metals of V to Ni other than oxides and halides in our tests, it told rightly whether a magnet has a net moment or is an antiferromagnet in 82 of 96, made strong magnets' net moments 14% too large on average, and gave moments to 13 of 22 that have no magnetic order. Its competing phases and elements may have used one too. Put on one zero, their energies agreed within 0.13 meV per atom in nine of ten, but about one magnetic run in fifty ended in another state."}, "notes": ["The moments are spins alone, and a site's is that within a sphere whose radius is about 0.4 of its atom's shortest bond.", "The values with spin–orbit coupling rest on a further run, with no atom moved and the spins started along c. All the others leave it out.", "Moments that are too large can reverse the polarisation's sign, as they do in iron.", "In our tests r²SCAN made most magnetic metals' net moments too large, a few by over half. A weak moment can be several times too large, and even a large one may not be real."], "caution": "Some of these results are doubtful; see the notes after them.", "values": {"magnetic_order": "ferromagnetic", "kind_of_order_is_decided_in_this_method": true, "net_moment_μB_per_formula_unit": 1.21, "magnetisation_T": 0.21, "site_moments_μB": {"Ni": 0.71, "Ir": 0.13}, "spin_polarisation_at_fermi_level_percent": -23, "with_spin_orbit": {"sizes_of_spin_moments_μB": {"Ni": 0.57}, "net_spin_moment_μB_per_formula_unit": 0.94}, "without_it_on_the_same_k_points": {"sizes_of_spin_moments_μB": {"Ni": 0.7}, "net_spin_moment_μB_per_formula_unit": 1.19}, "list_of_orders": [{"order": "parallel spins", "energy_meV_per_magnetic_atom": 0}, {"order": "spins opposed in all of the Ni–Ni pairs at 3.78 Å, half at 4.64 Å and all at 5.99 Å (0.5 μB on Ni)", "energy_meV_per_magnetic_atom": 22}, {"order": "spins opposed in all of the Ni–Ni pairs at 3.78 Å, half at 4.64 Å and half at 5.99 Å (0.4 μB on Ni)", "energy_meV_per_magnetic_atom": 25}, {"order": "spins opposed in half of the Ni–Ni pairs at 3.78 Å, 3/4 at 4.64 Å and 1/4 at 5.99 Å (0.2 μB on Ni)", "energy_meV_per_magnetic_atom": 25}]}, "structure": {"cell": {"a": 5.993, "c": 3.783}, "sites": [["Ni", "2a", 0, 0, 0], ["Ir", "8h", 0.2016, 0.3983, 0]], "relaxed_in": "r²SCAN", "starting_structure": "a calculated one from the Alexandria database"}, "ground_state": {"method": "r²SCAN", "program": "dft", "energy_above_hull_meV_per_atom": 17}, "notes_on_the_results": {"notes": ["By their coarse meshes of k-points, the list's energies can be several meV off.", "The polarisation is averaged over about 0.1 eV, and is negative since it favours the minority spin.", "This is the lowest state found from eight collinear starts. The list's distances and energies, per Ni, are from rougher runs with fewer k-points, on the structure relaxed from parallel spins. With the two compared states relaxed and with the full k-points, the best other state lies 19.5 meV per Ni higher. The list leaves out further states, from +26 up."]}}